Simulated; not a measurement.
{"series": "The ions of MBr2(CO)4, in the gas", "what_changes": "the central atom, M", "about": "These values are gathered from the members' own records, and the series may have further members that aren't given here. A pair of members is compared in the methods that have both. The methods disagree on it if two put it in opposite orders, each by more than any stated margin, and it's otherwise too close to tell if one is within that margin. Signs are counted likewise. A percentage is null where the mean size is within the margin. Agreement between methods doesn't show that they're right.", "quantities": [{"quantity": "the vertical ionisation energy, in eV", "methods_and_checks": ["Single points in PySCF, in a triple-zeta basis with diffuse functions (quadruple zeta for CCSD(T)), on ωB97X-D3(BJ) structures, with a shared spin–orbit shift and, unless the value is vertical, zero-point energy. A member may never have been made. The check that follows covers only the members that are marked as within it. On 24 measured vertical ionisation energies of transition metals' compounds (d⁰ and d¹⁰ halides and oxides, metallocenes and two carbonyls), ωB97M-V is off by a mean of 0.22 eV (2.3%), which passes the limit of 5% that was set beforehand, as do its trends."], "members": [{"member": "MoBr2(CO)4", "ωB97M-V": 8.19, "PBE0-D3(BJ)": 8.16, "r²SCAN-D4": 8.09, "B2GP-PLYP-D3(BJ)": 7.97}, {"member": "FeBr2(CO)4", "ωB97M-V": 9.07, "PBE0-D3(BJ)": 8.76, "r²SCAN-D4": 8.62, "B2GP-PLYP-D3(BJ)": 8.9}, {"member": "RuBr2(CO)4", "ωB97M-V": 9.19, "PBE0-D3(BJ)": 9.02, "r²SCAN-D4": 8.91, "B2GP-PLYP-D3(BJ)": 9.24}], "agreement": {"margin": 0.05, "all methods": {"on_each_member's_sign": {"agree": 3, "disagree": 0}, "on_each_pair's_order": {"agree": 3, "disagree": 0}}, "PBE0-D3(BJ) against ωB97M-V": {"on_each_member's_sign": {"agree": 3, "disagree": 0}, "on_each_pair's_order": {"agree": 3, "disagree": 0}, "mean_difference": -0.17, "mean_absolute_difference_as_percent_of_the_mean_size": 1.9, "mean_absolute_difference_in_changes_between_members_as_percent_of_their_mean_size": 28.0}, "r²SCAN-D4 against ωB97M-V": {"on_each_member's_sign": {"agree": 3, "disagree": 0}, "on_each_pair's_order": {"agree": 3, "disagree": 0}, "mean_difference": -0.277, "mean_absolute_difference_as_percent_of_the_mean_size": 3.1, "mean_absolute_difference_in_changes_between_members_as_percent_of_their_mean_size": 35.0}, "B2GP-PLYP-D3(BJ) against ωB97M-V": {"on_each_member's_sign": {"agree": 3, "disagree": 0}, "on_each_pair's_order": {"agree": 3, "disagree": 0}, "mean_difference": -0.113, "mean_absolute_difference_as_percent_of_the_mean_size": 1.7, "mean_absolute_difference_in_changes_between_members_as_percent_of_their_mean_size": 27.0}}}, {"quantity": "the adiabatic ionisation energy, in eV", "methods_and_checks": ["Single points in PySCF, in a triple-zeta basis with diffuse functions (quadruple zeta for CCSD(T)), on ωB97X-D3(BJ) structures, with a shared spin–orbit shift and, unless the value is vertical, zero-point energy. A member may never have been made. Each ion has the lowest form that any start reached. Other isomers weren't searched for, and may lie lower. The check that follows covers only the members that are marked as within it. On 23 measured adiabatic ionisation energies of transition metals' compounds (small oxides, carbonyls, Cp compounds and three monofluorides), ωB97M-V is off by a mean of 0.22 eV (2.9%), which passes the limit of 5% that was set beforehand, as do its trends."], "members": [{"member": "MoBr2(CO)4", "ωB97M-V": 7.99, "PBE0-D3(BJ)": 8.05, "r²SCAN-D4": 8.07, "B2GP-PLYP-D3(BJ)": 7.87}, {"member": "FeBr2(CO)4", "ωB97M-V": 8.71, "PBE0-D3(BJ)": 8.62, "r²SCAN-D4": 8.64, "B2GP-PLYP-D3(BJ)": 8.74}, {"member": "RuBr2(CO)4", "ωB97M-V": 8.62, "PBE0-D3(BJ)": 8.58, "r²SCAN-D4": 8.64, "B2GP-PLYP-D3(BJ)": 8.71}], "agreement": {"margin": 0.05, "all methods": {"on_each_member's_sign": {"agree": 3, "disagree": 0}, "on_each_pair's_order": {"agree": 2, "disagree": 0, "too_close_to_tell": 1}}, "PBE0-D3(BJ) against ωB97M-V": {"on_each_member's_sign": {"agree": 3, "disagree": 0}, "on_each_pair's_order": {"agree": 2, "disagree": 0, "too_close_to_tell": 1}, "mean_difference": -0.0233, "mean_absolute_difference_as_percent_of_the_mean_size": 0.8, "mean_absolute_difference_in_changes_between_members_as_percent_of_their_mean_size": 20.8}, "r²SCAN-D4 against ωB97M-V": {"on_each_member's_sign": {"agree": 3, "disagree": 0}, "on_each_pair's_order": {"agree": 2, "disagree": 0, "too_close_to_tell": 1}, "mean_difference": 0.01, "mean_absolute_difference_as_percent_of_the_mean_size": 0.7, "mean_absolute_difference_in_changes_between_members_as_percent_of_their_mean_size": 20.8}, "B2GP-PLYP-D3(BJ) against ωB97M-V": {"on_each_member's_sign": {"agree": 3, "disagree": 0}, "on_each_pair's_order": {"agree": 2, "disagree": 0, "too_close_to_tell": 1}, "mean_difference": 0.0, "mean_absolute_difference_as_percent_of_the_mean_size": 0.9, "mean_absolute_difference_in_changes_between_members_as_percent_of_their_mean_size": 29.2}}}, {"quantity": "the adiabatic electron affinity, in eV", "methods_and_checks": ["Single points in PySCF, in a triple-zeta basis with diffuse functions (quadruple zeta for CCSD(T)), on ωB97X-D3(BJ) structures, with a shared spin–orbit shift and, unless the value is vertical, zero-point energy. A member may never have been made. Each ion has the lowest form that any start reached. Other isomers weren't searched for, and may lie lower. The check that follows covers only the members that are marked as within it. On 36 measured adiabatic electron affinities of transition metals' compounds (mostly oxides and carbonyls, with only two halides), ωB97M-V is off by a mean of 0.20 eV (9.8%), which passes the limit of 12% that was set beforehand, as do its trends."], "members": [{"member": "MoBr2(CO)4", "ωB97M-V": 3.01, "PBE0-D3(BJ)": 3.26, "r²SCAN-D4": 3.38, "B2GP-PLYP-D3(BJ)": 3.39}, {"member": "FeBr2(CO)4", "ωB97M-V": 2.22, "PBE0-D3(BJ)": 2.49, "r²SCAN-D4": 2.53, "B2GP-PLYP-D3(BJ)": 2.72}, {"member": "RuBr2(CO)4", "note": "RuBr2(CO)4⁻ has 1 stretched or broken Ru–C bond (3.51 Å). Without the long bond, its pieces are C3Br2O3Ru (Hirshfeld charge -0.93) and CO (Hirshfeld charge -0.07). So this value isn't comparable with an intact ion's. The methods disagree on the form of RuBr2(CO)4⁻: another is lower in r²SCAN-D4, by up to 0.11 eV.", "ωB97M-V": 1.69, "PBE0-D3(BJ)": 1.72, "r²SCAN-D4": 1.8, "B2GP-PLYP-D3(BJ)": 1.77}], "agreement": {"margin": 0.05, "all methods": {"on_each_member's_sign": {"agree": 3, "disagree": 0}, "on_each_pair's_order": {"agree": 3, "disagree": 0}}, "PBE0-D3(BJ) against ωB97M-V": {"on_each_member's_sign": {"agree": 3, "disagree": 0}, "on_each_pair's_order": {"agree": 3, "disagree": 0}, "mean_difference": 0.183, "mean_absolute_difference_as_percent_of_the_mean_size": 7.9, "mean_absolute_difference_in_changes_between_members_as_percent_of_their_mean_size": 18.2}, "r²SCAN-D4 against ωB97M-V": {"on_each_member's_sign": {"agree": 3, "disagree": 0}, "on_each_pair's_order": {"agree": 3, "disagree": 0}, "mean_difference": 0.263, "mean_absolute_difference_as_percent_of_the_mean_size": 11.4, "mean_absolute_difference_in_changes_between_members_as_percent_of_their_mean_size": 19.7}, "B2GP-PLYP-D3(BJ) against ωB97M-V": {"on_each_member's_sign": {"agree": 3, "disagree": 0}, "on_each_pair's_order": {"agree": 3, "disagree": 0}, "mean_difference": 0.32, "mean_absolute_difference_as_percent_of_the_mean_size": 13.9, "mean_absolute_difference_in_changes_between_members_as_percent_of_their_mean_size": 31.8}}}, {"quantity": "the peak of the total cross section for ionisation by electrons, in Å²", "methods_and_checks": ["The binary-encounter-Bethe (BEB) model, on PySCF's Hartree–Fock orbitals with its threshold moved to DFT's ionisation energy, or on G₀W₀'s levels from ωB97X-D3(BJ). Both have core potentials beyond Ne. On 1 measured peak cross section of a transition metal's compound, BEB on Hartree–Fock's levels is off by 0.30 Å² (2.0%), but that is too few to judge."], "members": [{"member": "MoBr2(CO)4", "BEB on Hartree–Fock's levels": 22.1, "BEB on G₀W₀'s levels": 25.9}, {"member": "FeBr2(CO)4", "BEB on Hartree–Fock's levels": 20.7, "BEB on G₀W₀'s levels": 23.3}, {"member": "RuBr2(CO)4", "BEB on Hartree–Fock's levels": 21.9, "BEB on G₀W₀'s levels": 25.7}], "agreement": {"BEB on G₀W₀'s levels against BEB on Hartree–Fock's levels": {"on_each_member's_sign": {"agree": 3, "disagree": 0}, "on_each_pair's_order": {"agree": 3, "disagree": 0}, "mean_difference": 3.4, "mean_absolute_difference_as_percent_of_the_mean_size": 15.8, "mean_absolute_difference_in_changes_between_members_as_percent_of_their_mean_size": 85.7}}}, {"quantity": "the mean static electronic polarisability, in Å³", "methods_and_checks": ["ωB97M-V without its VV10 term, in PySCF, with all electrons in x2c-TZVPPall and diffuse functions. The polarisability is the electronic part alone, from the dipole in small static fields. The check that follows covers only the members that are marked as within it. On 16 measured polarisabilities (of hydrides, halides, three metallocenes and OsO4), ωB97M-V is off by a mean of 0.31 Å³ (3.6%), which passes the limit of 6% that was set beforehand, as do its trends."], "members": [{"member": "MoBr2(CO)4", "ωB97M-V": 22.5}, {"member": "FeBr2(CO)4", "ωB97M-V": 18.9}, {"member": "RuBr2(CO)4", "ωB97M-V": 20.4}]}]}